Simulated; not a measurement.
{"formula": "Hf(SeO3)2", "space_group": "P2_1/c", "property": "Seebeck coefficient against doping and temperature", "of": {"carriers": "electrons"}, "method": {"name": "Boltzmann equation at a constant relaxation time, on r²SCAN's bands with spin–orbit coupling", "program": "The DFT code and BoltzTraP2 26.3.1", "known_error": "In our only tests with gaps over 1 eV in r²SCAN, on three oxides and TiCoSb, whose gaps reach 2.2 eV, it fell short of all 14 measured coefficients, typically by a third. Our checks add no k-points between the lines that a note describes, so a value can occasionally be off by several times what they show, above all where many bands cross near an edge, as in a supercell."}, "notes": ["Each mass is that of one parabolic band with as many electrons and the same conductivity or Seebeck coefficient.", "The values without an axis are for grains of all orientations side by side. In so low a symmetry the axes are the conductivity's principal ones, which are found anew at each doping and temperature.", "While one sign of carrier conducts, the coefficient depends on how the relaxation time changes with energy, and not on its length. The second set of values has scattering in proportion to the density of states, which in doped crystals missed measurements by more, nearly always falling short, and sometimes had the wrong sign.", "The highest power factor is sought among the dopings of 10¹⁷ to 10²¹ per cm³ that give the coefficient the carriers' own sign, and leave the Fermi level within 0.5 eV of the gap.", "Doping only moves the Fermi level in the static crystal's bands, which is crude at 10²¹ per cm³. Phonon drag and polarons are left out, and whether the crystal can be so doped or so heated isn't calculated.", "The remaining notes are on the crystal's structure and ground state.", "The gap in r²SCAN is typically 20 to 30% too narrow, by our tests."], "values": {"net_doping_per_cm3": [1e+18, 1e+19, 1e+20, 1e+21], "seebeck_coefficient_microvolt_per_K": {"300 K": [-549, -353, -176, -66], "600 K": [-665, -467, -276, -119], "900 K": [-728, -530, -334, -156]}, "seebeck_coefficient_with_scattering_by_density_of_states_microvolt_per_K": {"300 K": [-468, -273, -108, 0], "600 K": [-576, -378, -189, -37], "900 K": [-642, -444, -249, -78]}, "seebeck_coefficient_by_axis_microvolt_per_K": {"best conducting": {"300 K": [-546, -351, -174, -63], "600 K": [-663, -465, -274, -120], "900 K": [-730, -532, -336, -160]}, "second": {"300 K": [-547, -352, -176, -69], "600 K": [-664, -467, -275, -118], "900 K": [-724, -526, -330, -149]}, "third": {"300 K": [-558, -362, -183, -67], "600 K": [-670, -472, -280, -120], "900 K": [-732, -534, -338, -159]}}, "conductivity_over_relaxation_time_1e18_per_ohm_m_s": {"300 K": [0.026, 0.26, 2.5, 19], "600 K": [0.021, 0.21, 2.0, 16], "900 K": [0.016, 0.16, 1.6, 13]}, "conductivity_over_relaxation_time_by_axis_1e18_per_ohm_m_s": {"best conducting": {"300 K": [0.035, 0.35, 3.4, 25], "600 K": [0.028, 0.28, 2.7, 21], "900 K": [0.022, 0.22, 2.1, 18]}, "second": {"300 K": [0.03, 0.3, 2.8, 22], "600 K": [0.024, 0.24, 2.3, 18], "900 K": [0.019, 0.18, 1.8, 15]}, "third": {"300 K": [0.012, 0.12, 1.2, 9.8], "600 K": [0.011, 0.11, 1.0, 8.3], "900 K": [0.0085, 0.085, 0.83, 6.9]}}, "fermi_level_above_the_conduction_band_bottom_eV": {"300 K": [-0.09, -0.03, 0.04, 0.18], "600 K": [-0.26, -0.14, -0.01, 0.15], "900 K": [-0.46, -0.28, -0.1, 0.11]}, "conductivity_mass_in_electron_masses": {"300 K": [1.1, 1.1, 1.1, 1.5], "600 K": [1.3, 1.3, 1.4, 1.8], "900 K": [1.7, 1.7, 1.8, 2.1]}, "seebeck_mass_in_electron_masses": {"300 K": [1.5, 1.6, 1.7, 2.3], "600 K": [1.9, 1.9, 1.9, 2.2], "900 K": [2.1, 2.1, 2.1, 2.1]}, "highest_power_factor_over_relaxation_time_1e10_W_per_m_K2_s": {"300 K": null, "600 K": 23, "900 K": 32}, "doping_at_that_power_factor_per_cm3": {"300 K": null, "600 K": 7e+20, "900 K": 8e+20}, "seebeck_coefficient_at_that_power_factor_microvolt_per_K": {"300 K": null, "600 K": -143, "900 K": -169}, "gap_of_these_bands_eV": 4.64}, "structure": {"cell": {"a": 4.967, "b": 8.664, "c": 7.013, "beta": 110.53}, "sites": [["Hf", "2a", 0, 0, 0], ["Se", "4e", 0.351, 0.1337, 0.6651], ["O", "4e", 0.106, 0.0431, 0.7436], ["O", "4e", 0.241, 0.1802, 0.16], ["O", "4e", 0.3576, 0.6428, 0.6167]], "relaxed_in": "r²SCAN", "starting_structure": "a guess, made by putting other elements into another crystal's structure, and relaxing or resizing it with learned potentials"}, "ground_state": {"method": "r²SCAN", "program": "dft", "energy_above_hull_meV_per_atom": 0, "magnetic_order": "none"}, "notes_on_the_results": {"notes": ["The bands have a gap of 4.64 eV, against a gap of 4.66 eV without spin–orbit coupling.", "Within 0.3 eV of their bottom, the conduction bands have minima at Γ (one valley), at the zone-boundary point k = (0.5, 0.5, −0.5) (one valley, 0.04 eV higher), at the zone-boundary point k = (0.5, 0.5, −0.5) (one valley, 0.19 eV higher), at the zone-boundary point k = (0.5, 0, 0) (one valley, 0.23 eV higher) and further off at other points. Here k is in the reciprocal axes of the conventional cell. Valleys with a barrier of under 15 meV between them count as one. Where two bands cross, the interpolation can make the crossing look like a valley.", "The sums count the calculated bands' states within 1.2 eV of the band edges, with BoltzTraP2's limit on the Fermi function's argument (fd._FD_XMAX) set to 60. For the second set, our script finds the mean squared velocity at each energy in bins of 0.005 meV, on up to eight randomly shifted k-meshes.", "BoltzTraP2 interpolated the bands from 703 k-points that symmetry leaves distinct, and misses further points near the edges by about 1 meV. The crystal's lattice planes lie up to 8.7 Å apart, so each k-point near a band edge was put on a line of 12 across the zone, at right angles to those planes. As a check, the sums were repeated with lines of half as many, and with a Fourier series that is smoother from one line to the next, each time with other random shifts. That changes the given tables of Seebeck coefficients and conductivities by 5% or less, with a coefficient's size taken as at least 86 μV/K and at most 500. Any that it changes by over 5%, or doesn't give, is null, as is an axis's coefficient wherever its conductivity is. So is any mass or power factor that rests on one, or itself changes by over 10%, or whose best doping isn't settled."]}, "run_times": {"this_property": ["r²SCAN+SOC single point with band energies, 4 runs (18 atoms, 40 k-points): from 17 s (bands at 22 k-points) to 51 s (bands at 52 k-points) on 16 vCPUs, summing to 2.5 min.", "r²SCAN+SOC single point with band energies, 3 runs (18 atoms, 40 k-points, bands at 143 k-points): 2.2 to 2.5 min each on 16 vCPUs (Intel Xeon), summing to 7.0 min.", "BoltzTraP2, band interpolation and Boltzmann transport, 3 runs (18 atoms, 19 bands): from 31 s to 41 s (both of those: 703 irreducible k-points) on 4 vCPUs (AMD EPYC), summing to 1.8 min.", "BoltzTraP2, band interpolation and search for valleys (18 atoms, 19 bands, 280 irreducible k-points): 3 s on 4 vCPUs (AMD EPYC).", "Together these used 2.7 vCPU-hours."]}}